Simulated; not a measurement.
{"formula": "BiCoO3", "space_group": "Pnma", "property": "magnetic ground state among collinear orders", "method": {"name": "r²SCAN+U (U = 2.3 eV on Co)", "program": "dft", "known_error": "On oxides and halides with a U in our tests, it told rightly whether a magnet has a net moment or is an antiferromagnet in 158 of 184, missed measured ordered moments by 0.3 μB on average, and gave an order to 10 of 11 that really have none. Its competing phases and elements may have used one too. Put on one zero, their energies agreed within 0.13 meV per atom in nine of ten, but about one magnetic run in fifty ended in another state."}, "notes": ["The moments are spins alone, and a site's is that within a sphere whose radius is about 0.4 of its atom's shortest bond.", "A label such as O2 counts that element's sites, in the structure's order.", "The values with spin–orbit coupling rest on a further run, with no atom moved and the spins started along c. All the others leave it out.", "In our tests on oxides, the gap in r²SCAN with a U missed measured ones by 0.5 eV on average, and was about as often too wide as too narrow."], "caution": "Some of these results are doubtful; see the notes after them.", "structure": {"cell": {"a": 5.529, "b": 7.914, "c": 5.389}, "sites": [["Bi", "4c", 0.0486, 0.25, 0.4982], ["Co", "4a", 0, 0, 0], ["O", "4c", 0.4695, 0.25, 0.5957], ["O", "8d", 0.2078, 0.5405, 0.6813]], "relaxed_in": "r²SCAN+U (U = 2.3 eV on Co)", "starting_structure": "a calculated one from the Materials Project"}, "values": {"magnetic_order": "antiferromagnetic", "kind_of_order_is_decided_in_this_method": false, "net_moment_μB_per_formula_unit": 0.0, "site_moments_μB": {"Co": [2.9, -2.9], "O2": [0.1, -0.1]}, "with_spin_orbit": {"sizes_of_spin_moments_μB": {"Co": 2.89}}, "without_it_on_the_same_k_points": {"sizes_of_spin_moments_μB": {"Co": 2.9}}, "list_of_orders": [{"order": "the ground state's order (spins opposed in all of the Co–Co pairs at 3.86 Å and all at 3.96 Å)", "energy_meV_per_magnetic_atom": -221}, {"order": "spins opposed in all of the Co–Co pairs at 3.86 Å and none at 3.96 Å", "energy_meV_per_magnetic_atom": -164}, {"order": "spins opposed in half of the Co–Co pairs at 3.86 Å and all at 3.96 Å", "energy_meV_per_magnetic_atom": -152}, {"order": "spins opposed in half of the Co–Co pairs at 3.86 Å and none at 3.96 Å", "energy_meV_per_magnetic_atom": -86}, {"order": "parallel spins", "energy_meV_per_magnetic_atom": 0}]}, "ground_state": {"method": "r²SCAN+U", "program": "dft", "energy_above_hull_meV_per_atom": 102}, "notes_on_the_results": {"notes": ["By their coarse meshes of k-points, the list's energies can be several meV off.", "Another structure of this formula, one from the Materials Project in space group P4mm, lies 59 meV per atom below the crystal.", "Spins are opposed in all of the Co–Co pairs at 3.86 Å and in all at 3.96 Å. The spins form alternating (110) layers, 2.3 Å apart. The pairs that O bridges at over 140° are Co–O–Co at 3.86 Å (149°) and 3.96 Å (149°), all opposed.", "This is the lowest state found from 14 collinear starts. The list's distances and energies, per Co, are from rougher runs with fewer k-points, on one structure close to the final one. With the two compared states relaxed and with the full k-points, this state lies 40 meV per Co below the state with weak moments. The list leaves out further states, from −69 up.", "The electrons with a U may settle in several states, and this is the lowest that a search found in this cell."]}}